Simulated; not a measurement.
{"formula": "NiIr3Ga4", "space_group": "I4/mmm", "property": "Mössbauer parameters", "of": {"nucleus": "193Ir"}, "method": {"name": "r²SCAN", "program": "dft", "known_error": "These runs use's own PAW data, which differ from the ground state's."}, "notes": ["Spin–orbit coupling is left out, which can move the gradients at and beside Ir. In our tests it moved some heavy elements' by next to nothing, and Bi's in Bi₂Se₃ by over half."], "structure": {"cell": {"a": 4.036, "c": 13.329}, "sites": [["Ni", "2a", 0, 0, 0], ["Ir", "2b", 0, 0, 0.5], ["Ir", "4e", 0, 0, 0.2415], ["Ga", "8g", 0, 0.5, 0.1232]], "relaxed_in": "r²SCAN", "starting_structure": "a calculated one from the Alexandria database"}, "values": {"sites": {"Ir1": {"isomer_shift_mm_per_s": -0.41, "quadrupole_splitting_mm_per_s": 1.61, "Vzz_1e21_V_per_m2": 10.5, "asymmetry": 0, "Vzz_axis": "along c"}, "Ir2": {"isomer_shift_mm_per_s": -0.71, "quadrupole_splitting_mm_per_s": 3.01, "Vzz_1e21_V_per_m2": 19.5, "asymmetry": 0, "Vzz_axis": "along c"}}, "mean_isomer_shift_mm_per_s": -0.61}, "ground_state": {"method": "r²SCAN", "program": "dft", "energy_above_hull_meV_per_atom": 35, "magnetic_order": "none"}, "notes_on_the_results": {"notes": ["The parameters are for atoms at rest. Velocities are for the γ ray of 73 keV. The splitting has the sign of eQVzz, for the ground level's tabulated quadrupole moment Q of +751 mb (Stone, IAEA, INDC(NDS)-0833, 2021). A site's number counts its element's sites in the structure's order.", "By Löwdin's projections in the DFT code, Ir1's d orbitals hold 8.22 electrons, and dxy + dx²−y² − (dxz + dyz)/2 − dz² is +0.02, with z along the axis of Vzz; Ir2's d orbitals hold 8.14 electrons, and dxy + dx²−y² − (dxz + dyz)/2 − dz² is −0.09, with z along the axis of Vzz. These counts move charge from anions to cations, so they compare only between sites with like neighbours, and to about 0.03 electron. A positive imbalance makes Vzz more positive, but uneven p orbitals, which aren't counted, often outweigh it.", "The isomer shift is against Ir metal, from the density at the nucleus by a straight line that is fitted to the measured shifts of 7 sites. So few sites make the known error itself unsure, and five of them are complex ions, which we calculated in salts of our own choice."]}, "run_times": {"this_property": ["r²SCAN single point with electric field gradients (8 atoms, 4,000 k-points): 62 s on 4 vCPUs (Intel Xeon).", "r²SCAN single point with electric field gradients on a coarser k-mesh as a check (8 atoms, 1,728 k-points): 25 s on 4 vCPUs (Intel Xeon).", "r²SCAN single point (8 atoms, 800 k-points): 21 s on 4 vCPUs (AMD EPYC).", "Together these used 7.2 vCPU-minutes."]}}